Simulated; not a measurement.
{"material": "Ir(001) on Si-ended La₂SiO₅(010) (X1 oxyorthosilicate structure)", "family": "metal films on oxides and halides", "design": {"metal": "Ir(001)", "substrate": "La2SiO5(010):Si"}, "interface": "Ir(001) on Si-ended La₂SiO₅(010) (X1 oxyorthosilicate structure)", "metal_structure": "fcc", "model": "A clean film on a clean face, at 0 K. It is strained to a common cell with at least six of its atoms to a layer, and never to a smaller one or a multiple of that, even where the two lattices match, so it usually meets the face at many different sites. The work of adhesion is the work to part them, or twice the metal's surface energy if that is less. The contact angle follows from it by the Young–Dupré equation.", "method": "r²SCAN+rVV10 with PAW at 450 eV, in the DFT code. The learned potential PET-MAD searched for the face's reconstruction and the film's placing, and DFT relaxed the lowest that it found, with the ceramic's lower half held and the film's outer layers rigid. There is no dipole correction. Each material's crystal and surface energy, and an insulator's band edges, were calculated once beforehand, and aren't among this design's timed runs.", "check_against_measurements": {"summary": "The work of adhesion was compared with published wetting, mostly read at second hand (Harding 1970, Ogino 1973, Li 1992, Gladkikh 2015, and others). Nearly all is of liquid drops, whose works were divided by 0.78, the median ratio of the liquids' measured tensions to the calculated surface energies. On 46 pairs, changes were 0.73 J/m² off, against 0.84 for predicting none, but changes of substrate alone were no better than predicting none, and Fe, Co and Ni on silica came out about 1 J/m² too low. So the least change is supported only for a change of metal. A single contact angle, fitted to all pairs, does better, at 0.60. Pairs that reacted in the laboratory were left out, though some are allowed here, such as Ti on MgO. The angle was not scored, and the height and the barrier are unchecked. Three pairs that were found later, on Y₂O₃ and BaTiO₃, were missed by 0.4 to 0.6 J/m², and leave those figures nearly as they are. Only 16 of the listed crystals were compared, so the rest are unchecked, as are films of Sb, Bi and compounds.", "properties": {"work of adhesion": {"bar": "missed, with an error in a change of 0.73 J/m² where at most 0.45 was allowed, and 73% of signs right where 80% were needed", "least_change_taken_as_resolved": "0.8 J/m²"}}, "failed": {"a work of adhesion's change between two substrates": "an error in a change of 0.68 J/m², against a bar of 0.45 and 0.60 for predicting no change"}}, "warnings": ["This face's ending names its highest atoms, or an ionic crystal's highest cation, which needn't make up its whole outer plane."], "work_of_adhesion_J_per_m2": 1.16, "work_to_part_J_per_m2": 1.16, "work_to_part_before_sides_relax_J_per_m2": 1.63, "work_to_part_by_PET_MAD_J_per_m2": 0.52, "given_back_as_sides_relax_J_per_m2": {"film": 0.06, "ceramic": 0.41}, "contact_angle_degrees": 132, "metal_surface_energy_J_per_m2": 3.55, "ceramic_surface_energy_mean_of_both_faces_J_per_m2": 1.41, "first_layer_above_highest_ceramic_atom_angstrom": 1.98, "first_layer_to_nearest_ceramic_atom": {"Ir–La": {"least_angstrom": 2.99, "mean_angstrom": 3.79, "film_atoms": 17, "film_atoms_near_the_least": 4, "near_means_within_angstrom": 0.35}, "Ir–O": {"least_angstrom": 2.04, "mean_angstrom": 2.93, "film_atoms": 17, "film_atoms_near_the_least": 5, "near_means_within_angstrom": 0.35}, "Ir–Si": {"least_angstrom": 3.01, "mean_angstrom": 3.81, "film_atoms": 17, "film_atoms_near_the_least": 7, "near_means_within_angstrom": 0.35}}, "in_the_top_angstrom_of_a_cell_of_the_bare_face": "4 O and 1 Si", "area_angstrom2": 123.8, "film_principal_strains": [0.0227, -0.0311], "angle_as_laid_between_film_shortest_in_plane_bond_and_face_shortest_repeat_degrees": 10.8, "k_mesh": [3, 2, 1], "electron_barrier_with_HSE06_edges_eV": 2.89, "ceramic_HSE06_gap_on_its_mesh_eV": 6.28, "barrier_range_over_the_middle_atoms_eV": 0.88, "barrier_definition": "The bulk's HSE06 conduction edge, lined up on the electrostatic potential at the slab's middle atoms, less the slab's r²SCAN+rVV10 Fermi level. The range is the span of those atoms' line-ups. That span is between single sites of a thin, relaxed slab, and isn't the mean's error. In 173 test designs the innermost atoms alone moved the mean by at most about 0.25 eV.", "bulk_HSE06_and_r2SCAN_edges_seconds_on_16_CPUs": 377, "crystals": ["La₂SiO₅ is indexed in P21/c, with a = 9.288 Å, b = 7.463 Å, c = 7.031 Å, β = 108.5°, as DFT relaxed it. It started from the Materials Project's entry mp-5152, which PET-MAD relaxed first."], "structure_relaxed_by_PET_MAD": {"cell_angstrom": [[4.079, 8.806, 0.0], [-9.984, 8.806, 0.0], [0.0, 0.0, 32.98]], "elements": ["La", "La", "O", "O", "O", "O", "La", "La", "O", "O", "O", "O", "La", "La", "O", "O", "O", "O", "La", "La", "Si", "Si", "O", "O", "O", "O", "O", "O", "O", "O", "Si", "Si", "La", "La", "O", "O", "O", "O", "La", "La", "O", "O", "O", "O", "La", "La", "O", "O", "O", "O", "La", "La", "Si", "Si", "O", "O", "O", "O", "O", "O", "O", "O", "Si", "Si", "La", "La", "O", "O", "O", "O", "La", "La", "O", "O", "O", "O", "La", "La", "O", "O", "O", "O", "La", "La", "Si", "Si", "O", "O", "O", "O", "O", "O", "O", "O", "Si", "Si", "La", "La", "O", "O", "O", "O", "La", "La", "O", "O", "O", "O", "La", "La", "O", "O", "O", "O", "La", "La", "Si", "Si", "O", "O", "O", "O", "O", "O", "O", "O", "Si", "Si", "Ir", "Ir", "Ir", "Ir", "Ir", "Ir", "Ir", "Ir", "Ir", "Ir", "Ir", "Ir", "Ir", "Ir", "Ir", "Ir", "Ir", "Ir", "Ir", "Ir", "Ir", "Ir", "Ir", "Ir", "Ir", "Ir", "Ir", "Ir", "Ir", "Ir", "Ir", "Ir", "Ir", "Ir", "Ir", "Ir", "Ir", "Ir", "Ir", "Ir", "Ir", "Ir", "Ir", "Ir", "Ir", "Ir", "Ir", "Ir", "Ir", "Ir", "Ir", "Ir", "Ir", "Ir", "Ir", "Ir", "Ir", "Ir", "Ir", "Ir", "Ir", "Ir", "Ir", "Ir", "Ir", "Ir", "Ir", "Ir"], "positions_angstrom": [[0.23, 4.058, 5.5], [-2.722, 12.864, 5.5], [-7.432, 12.05, 5.532], [-0.401, 12.05, 5.532], [-4.623, 14.02, 5.526], [-1.67, 5.214, 5.526], [-7.63, 9.917, 5.811], [-0.599, 9.917, 5.811], [1.194, 8.275, 6.487], [-5.837, 8.275, 6.487], [-2.809, 10.434, 5.527], [0.144, 1.628, 5.527], [-4.027, 9.942, 7.429], [-1.074, 1.136, 7.429], [1.504, 5.578, 7.096], [-5.528, 5.578, 7.096], [-0.82, 3.433, 7.473], [-3.773, 12.239, 7.473], [-6.049, 13.335, 7.015], [-3.097, 4.529, 7.015], [1.456, 7.134, 7.601], [-5.576, 7.134, 7.601], [-6.233, 10.805, 7.805], [0.798, 10.805, 7.805], [-8.599, 9.812, 8.055], [-1.568, 9.812, 8.055], [2.86, 7.541, 8.376], [-4.171, 7.541, 8.376], [0.318, 7.122, 8.813], [-6.714, 7.122, 8.813], [-7.418, 10.615, 8.922], [-0.386, 10.615, 8.922], [0.106, 4.657, 9.191], [-2.847, 13.463, 9.191], [-5.11, 14.284, 9.228], [-2.157, 5.478, 9.228], [-7.8, 12.138, 9.354], [-0.769, 12.138, 9.354], [-1.948, 7.829, 9.542], [-4.9, 16.635, 9.542], [-3.668, 9.642, 10.131], [-0.716, 0.836, 10.131], [-7.111, 9.686, 10.206], [-0.08, 9.686, 10.206], [1.556, 7.848, 10.911], [-5.475, 7.848, 10.911], [-1.085, 3.371, 11.02], [-4.038, 12.177, 11.02], [1.389, 5.478, 11.103], [-5.642, 5.478, 11.103], [-6.362, 13.31, 10.999], [-3.41, 4.504, 10.999], [-3.855, 10.6, 11.424], [-0.902, 1.794, 11.424], [-6.228, 15.82, 11.508], [-3.276, 7.014, 11.508], [-0.803, 7.628, 11.762], [-7.834, 7.628, 11.762], [-5.111, 10.017, 12.289], [1.92, 10.017, 12.289], [0.327, 1.808, 12.521], [-2.626, 10.614, 12.521], [-2.058, 7.032, 12.609], [-5.01, 15.838, 12.609], [0.475, 4.307, 12.987], [-2.473, 13.17, 12.993], [-7.232, 12.21, 12.987], [-0.24, 12.219, 12.965], [-4.822, 14.288, 13.061], [-1.854, 5.491, 13.082], [-7.437, 9.835, 13.083], [-0.413, 9.838, 13.05], [1.177, 7.909, 13.832], [-5.917, 7.947, 13.951], [-2.373, 8.01, 13.838], [-5.252, 16.802, 13.871], [-3.94, 9.954, 14.676], [-0.986, 1.071, 14.679], [1.804, 5.443, 14.763], [-5.191, 5.51, 14.857], [-0.753, 3.471, 14.861], [-3.707, 12.313, 14.798], [-5.987, 13.05, 14.909], [-3.038, 4.186, 14.887], [1.518, 7.014, 15.119], [-5.534, 7.07, 15.247], [-6.148, 10.589, 15.335], [0.853, 10.515, 15.238], [-8.642, 10.163, 15.295], [-1.611, 10.015, 15.348], [2.757, 7.668, 15.952], [-4.361, 7.86, 16.084], [0.306, 6.913, 16.221], [-6.73, 6.889, 16.356], [-7.461, 10.597, 16.304], [-0.394, 10.496, 16.287], [0.355, 4.582, 16.87], [-2.646, 13.265, 16.909], [-5.012, 14.055, 16.897], [-2.201, 5.301, 16.778], [-7.494, 12.078, 16.94], [-0.446, 11.988, 16.885], [-1.962, 7.474, 16.175], [-4.862, 16.345, 16.301], [-3.505, 10.992, 17.372], [-0.984, 1.224, 17.282], [-7.545, 9.434, 17.459], [-0.306, 9.365, 17.493], [1.939, 7.983, 18.486], [-5.075, 7.78, 18.681], [-0.926, 3.641, 18.536], [-3.804, 12.418, 19.519], [2.017, 5.726, 18.278], [-5.07, 5.549, 18.328], [-6.218, 13.34, 18.939], [-3.293, 4.275, 18.828], [-3.398, 10.937, 18.971], [-0.817, 2.045, 18.663], [-5.314, 16.758, 18.581], [-2.551, 8.164, 18.321], [-0.247, 8.12, 19.655], [-7.061, 8.873, 19.769], [-4.32, 9.823, 19.674], [2.0, 10.362, 19.584], [-9.256, 10.536, 19.22], [-1.784, 10.503, 19.353], [-1.29, 9.017, 18.832], [-8.389, 9.177, 18.92], [6.21, 16.921, 21.81], [1.651, 10.756, 21.647], [3.904, 13.849, 21.782], [1.177, 13.38, 21.786], [-1.505, 12.868, 21.826], [3.43, 16.426, 21.676], [0.661, 15.878, 21.744], [-1.984, 15.385, 21.807], [-4.743, 14.936, 21.803], [2.984, 19.094, 21.75], [0.229, 18.485, 21.709], [-2.529, 18.002, 21.754], [-5.235, 17.464, 21.85], [-0.184, 21.19, 21.654], [-2.933, 20.643, 21.77], [4.384, 11.301, 21.793], [6.638, 14.388, 21.775], [3.651, 7.112, 23.687], [3.196, 9.729, 23.653], [5.48, 12.835, 23.652], [2.758, 12.298, 23.623], [0.086, 11.781, 23.608], [4.996, 15.428, 23.639], [2.349, 14.938, 23.612], [-0.411, 14.387, 23.682], [-3.164, 13.854, 23.643], [4.544, 18.024, 23.586], [1.818, 17.497, 23.575], [-0.886, 16.984, 23.632], [-3.576, 16.454, 23.66], [1.36, 20.071, 23.614], [-1.34, 19.556, 23.578], [-4.044, 19.046, 23.651], [-1.747, 22.136, 23.616], [6.154, 16.974, 25.563], [1.621, 10.758, 25.563], [3.888, 13.866, 25.563], [1.166, 13.348, 25.563], [-1.556, 12.83, 25.563], [3.433, 16.456, 25.563], [0.711, 15.938, 25.563], [-2.01, 15.42, 25.563], [-4.732, 14.902, 25.563], [2.978, 19.046, 25.563], [0.256, 18.528, 25.563], [-2.465, 18.01, 25.563], [-5.187, 17.492, 25.563], [-0.198, 21.118, 25.563], [-2.92, 20.6, 25.563], [4.342, 11.276, 25.563], [6.609, 14.384, 25.563], [3.664, 7.132, 27.48], [3.209, 9.722, 27.48], [5.476, 12.83, 27.48], [2.754, 12.312, 27.48], [0.032, 11.794, 27.48], [5.021, 15.42, 27.48], [2.299, 14.902, 27.48], [-0.422, 14.384, 27.48], [-3.144, 13.866, 27.48], [4.566, 18.01, 27.48], [1.844, 17.492, 27.48], [-0.877, 16.974, 27.48], [-3.599, 16.456, 27.48], [1.39, 20.082, 27.48], [-1.332, 19.564, 27.48], [-4.053, 19.046, 27.48], [-1.787, 22.154, 27.48]]}, "structure_relaxed_by_DFT": {"cell_angstrom": [[4.079, 8.806, 0.0], [-9.984, 8.806, 0.0], [0.0, 0.0, 32.98]], "elements": ["La", "La", "O", "O", "O", "O", "La", "La", "O", "O", "O", "O", "La", "La", "O", "O", "O", "O", "La", "La", "Si", "Si", "O", "O", "O", "O", "O", "O", "O", "O", "Si", "Si", "La", "La", "O", "O", "O", "O", "La", "La", "O", "O", "O", "O", "La", "La", "O", "O", "O", "O", "La", "La", "Si", "Si", "O", "O", "O", "O", "O", "O", "O", "O", "Si", "Si", "La", "La", "O", "O", "O", "O", "La", "La", "O", "O", "O", "O", "La", "La", "O", "O", "O", "O", "La", "La", "Si", "Si", "O", "O", "O", "O", "O", "O", "O", "O", "Si", "Si", "La", "La", "O", "O", "O", "O", "La", "La", "O", "O", "O", "O", "La", "La", "O", "O", "O", "O", "La", "La", "Si", "Si", "O", "O", "O", "O", "O", "O", "O", "O", "Si", "Si", "Ir", "Ir", "Ir", "Ir", "Ir", "Ir", "Ir", "Ir", "Ir", "Ir", "Ir", "Ir", "Ir", "Ir", "Ir", "Ir", "Ir", "Ir", "Ir", "Ir", "Ir", "Ir", "Ir", "Ir", "Ir", "Ir", "Ir", "Ir", "Ir", "Ir", "Ir", "Ir", "Ir", "Ir", "Ir", "Ir", "Ir", "Ir", "Ir", "Ir", "Ir", "Ir", "Ir", "Ir", "Ir", "Ir", "Ir", "Ir", "Ir", "Ir", "Ir", "Ir", "Ir", "Ir", "Ir", "Ir", "Ir", "Ir", "Ir", "Ir", "Ir", "Ir", "Ir", "Ir", "Ir", "Ir", "Ir", "Ir"], "positions_angstrom": [[0.23, 4.058, 5.5], [-2.722, 12.864, 5.5], [-7.432, 12.05, 5.532], [-0.401, 12.05, 5.532], [-4.623, 14.02, 5.526], [-1.67, 5.214, 5.526], [-7.63, 9.917, 5.811], [-0.599, 9.917, 5.811], [1.194, 8.275, 6.487], [-5.837, 8.275, 6.487], [-2.809, 10.434, 5.527], [0.144, 1.628, 5.527], [-4.027, 9.942, 7.429], [-1.074, 1.136, 7.429], [1.504, 5.578, 7.096], [-5.528, 5.578, 7.096], [-0.82, 3.433, 7.473], [-3.773, 12.239, 7.473], [-6.049, 13.335, 7.015], [-3.097, 4.529, 7.015], [1.456, 7.134, 7.601], [-5.576, 7.134, 7.601], [-6.233, 10.805, 7.805], [0.798, 10.805, 7.805], [-8.599, 9.812, 8.055], [-1.568, 9.812, 8.055], [2.86, 7.541, 8.376], [-4.171, 7.541, 8.376], [0.318, 7.122, 8.813], [-6.714, 7.122, 8.813], [-7.418, 10.615, 8.922], [-0.386, 10.615, 8.922], [0.106, 4.657, 9.191], [-2.847, 13.463, 9.191], [-5.11, 14.284, 9.228], [-2.157, 5.478, 9.228], [-7.8, 12.138, 9.354], [-0.769, 12.138, 9.354], [-1.948, 7.829, 9.542], [-4.9, 16.635, 9.542], [-3.668, 9.642, 10.131], [-0.716, 0.836, 10.131], [-7.111, 9.686, 10.206], [-0.08, 9.686, 10.206], [1.556, 7.848, 10.911], [-5.475, 7.848, 10.911], [-1.085, 3.371, 11.02], [-4.038, 12.177, 11.02], [1.389, 5.478, 11.103], [-5.642, 5.478, 11.103], [-6.362, 13.31, 10.999], [-3.41, 4.504, 10.999], [-3.855, 10.6, 11.424], [-0.902, 1.794, 11.424], [-6.228, 15.82, 11.508], [-3.276, 7.014, 11.508], [-0.803, 7.628, 11.762], [-7.834, 7.628, 11.762], [-5.111, 10.017, 12.289], [1.92, 10.017, 12.289], [0.327, 1.808, 12.521], [-2.626, 10.614, 12.521], [-2.058, 7.032, 12.609], [-5.01, 15.838, 12.609], [0.471, 4.3, 12.972], [-2.484, 13.162, 12.979], [-7.231, 12.209, 12.972], [-0.237, 12.222, 12.947], [-4.824, 14.287, 13.067], [-1.854, 5.495, 13.1], [-7.44, 9.828, 13.08], [-0.416, 9.834, 13.04], [1.201, 7.907, 13.787], [-5.912, 7.934, 13.909], [-2.361, 8.026, 13.831], [-5.237, 16.805, 13.876], [-3.944, 9.953, 14.665], [-0.989, 1.072, 14.656], [1.812, 5.436, 14.738], [-5.208, 5.488, 14.839], [-0.757, 3.477, 14.852], [-3.714, 12.321, 14.8], [-5.991, 13.038, 14.9], [-3.047, 4.176, 14.876], [1.53, 7.014, 15.08], [-5.54, 7.056, 15.207], [-6.153, 10.572, 15.356], [0.85, 10.514, 15.232], [-8.648, 10.165, 15.271], [-1.615, 10.016, 15.317], [2.758, 7.676, 15.926], [-4.353, 7.842, 16.039], [0.309, 6.918, 16.174], [-6.722, 6.905, 16.34], [-7.484, 10.59, 16.303], [-0.406, 10.49, 16.269], [0.353, 4.594, 16.84], [-2.665, 13.256, 16.92], [-5.004, 14.06, 16.87], [-2.18, 5.304, 16.75], [-7.519, 12.075, 16.936], [-0.463, 11.978, 16.882], [-1.943, 7.475, 16.134], [-4.861, 16.355, 16.288], [-3.503, 10.92, 17.314], [-0.959, 1.233, 17.255], [-7.609, 9.44, 17.468], [-0.334, 9.339, 17.458], [1.929, 7.988, 18.448], [-5.106, 7.78, 18.55], [-0.89, 3.653, 18.527], [-3.799, 12.386, 19.43], [2.022, 5.746, 18.218], [-5.088, 5.548, 18.294], [-6.214, 13.353, 18.882], [-3.27, 4.292, 18.776], [-3.408, 10.888, 18.911], [-0.836, 2.055, 18.635], [-5.344, 16.735, 18.574], [-2.575, 8.127, 18.288], [-0.259, 8.083, 19.601], [-7.037, 8.874, 19.712], [-4.348, 9.793, 19.627], [1.928, 10.409, 19.507], [-9.308, 10.511, 19.275], [-1.805, 10.456, 19.332], [-1.312, 8.98, 18.792], [-8.43, 9.152, 18.948], [6.196, 16.937, 21.752], [1.636, 10.744, 21.589], [3.89, 13.855, 21.699], [1.167, 13.365, 21.727], [-1.51, 12.862, 21.742], [3.445, 16.439, 21.615], [0.673, 15.898, 21.695], [-1.995, 15.392, 21.733], [-4.748, 14.924, 21.72], [2.977, 19.095, 21.688], [0.205, 18.485, 21.651], [-2.532, 18.002, 21.686], [-5.219, 17.462, 21.782], [-0.187, 21.176, 21.586], [-2.917, 20.629, 21.712], [4.393, 11.286, 21.697], [6.626, 14.386, 21.71], [3.652, 7.114, 23.592], [3.19, 9.727, 23.557], [5.467, 12.829, 23.547], [2.766, 12.301, 23.525], [0.062, 11.778, 23.527], [4.991, 15.422, 23.552], [2.344, 14.929, 23.524], [-0.418, 14.381, 23.584], [-3.17, 13.849, 23.547], [4.554, 18.014, 23.51], [1.824, 17.495, 23.495], [-0.886, 16.974, 23.546], [-3.573, 16.451, 23.569], [1.365, 20.071, 23.528], [-1.334, 19.556, 23.504], [-4.054, 19.038, 23.563], [-1.754, 22.134, 23.53], [6.152, 16.971, 25.484], [1.618, 10.755, 25.484], [3.885, 13.863, 25.484], [1.164, 13.345, 25.484], [-1.558, 12.827, 25.484], [3.43, 16.453, 25.484], [0.709, 15.935, 25.484], [-2.013, 15.417, 25.484], [-4.734, 14.899, 25.484], [2.976, 19.043, 25.484], [0.254, 18.525, 25.484], [-2.468, 18.007, 25.484], [-5.189, 17.489, 25.484], [-0.201, 21.115, 25.484], [-2.922, 20.597, 25.484], [4.34, 11.273, 25.484], [6.607, 14.381, 25.484], [3.661, 7.129, 27.401], [3.206, 9.719, 27.401], [5.473, 12.827, 27.401], [2.752, 12.309, 27.401], [0.03, 11.791, 27.401], [5.018, 15.417, 27.401], [2.297, 14.899, 27.401], [-0.425, 14.381, 27.401], [-3.146, 13.863, 27.401], [4.564, 18.007, 27.401], [1.842, 17.489, 27.401], [-0.88, 16.971, 27.401], [-3.601, 16.453, 27.401], [1.387, 20.079, 27.401], [-1.334, 19.561, 27.401], [-4.056, 19.043, 27.401], [-1.789, 22.151, 27.401]]}, "run_times": ["search of a film's placings with PET-MAD (196 atoms): 232 s on 16 vCPUs (AMD EPYC).", "r²SCAN+rVV10 relaxation of a slab, 5 runs (68 to 196 atoms): 65 to 1,865 s each on 16 vCPUs (AMD EPYC).", "r²SCAN+rVV10 levels of a slab (196 atoms): 243 s on 16 vCPUs (AMD EPYC)."]}